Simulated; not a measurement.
{"formula": "EuI2", "space_group": "Pbca", "property": "effective masses", "method": {"name": "r²SCAN+rVV10 without spin–orbit coupling or phonons, as the bare bands' conductivity masses, averaged over each edge's carriers at 300 K", "program": "The DFT code and BoltzTraP2 26.3.1", "known_error": "We have no test on magnets or on bands as narrow as its holes', whose masses depend strongly on the functional, and whose real carriers often hop as small polarons."}, "notes": ["A carrier's mass is the harmonic mean over directions.", "The distance to the next band is the least at one k-point, among the states within 0.1 eV of the edge.", "A density-of-states mass is that of one band with both spins which would hold as many carriers.", "Spin–orbit coupling on its heavy atoms can change the masses markedly.", "The moments are held in their order, which a real crystal may have lost at 300 K. Another order, even of nearly the same energy, can halve or double a heavy mass.", "Values are capped at 50 mₑ. A heavier mass is only rough, and the interpolation's noise can make it far too light.", "r²SCAN+rVV10 puts europium's filled 4f states too high, so the holes here may be theirs where a real crystal's aren't.", "Coordinates of k are in the reciprocal axes of the conventional cell.", "The remaining notes are on the crystal's structure and ground state.", "r²SCAN can make the volume of a compound of divalent Eu 5% too small.", "r²SCAN puts europium's filled 4f states too high, so the real gap may be much wider than r²SCAN's.", "With spin–orbit coupling a gap in r²SCAN+rVV10 is usually too narrow, so it needn't be nearer the real one than the gap without.", "r²SCAN+rVV10 can choose the wrong magnetic order, or give one to a crystal that really has none."], "caution": "Some of these results are doubtful; see the notes after them.", "values": {"electron_mass_mₑ": 1.4, "electron_masses_by_direction_mₑ": {"along c": 1.1, "along b": 1.2, "along a": 3.1}, "electron_density_of_states_mass_mₑ": 1.7, "effective_density_of_conduction_states_at_300_K_per_cm3": 5.4e+19, "conduction_bottom_at": "near k = (0, 0, 0.28)", "distance_to_the_next_conduction_band_of_its_spin_eV": 0.0, "distance_to_the_conduction_bottom_of_the_other_spin_eV": 0.56, "hole_mass_mₑ": "over 50", "hole_masses_by_direction_mₑ": {"along c": "over 50", "along a": "over 50", "along b": "over 50"}, "hole_density_of_states_mass_mₑ": 29, "effective_density_of_valence_states_at_300_K_per_cm3": 3.9e+21, "valence_top_at": "Γ", "distance_to_the_next_valence_band_of_its_spin_eV": 0.0, "distance_to_the_valence_top_of_the_other_spin_eV": 2.41}, "structure": {"cell": {"a": 7.791, "b": 14.913, "c": 8.189}, "sites": [["Eu", "8c", 0.2213, 0.1078, 0.0536], ["I", "8c", 0.0078, 0.0379, 0.7287], ["I", "8c", 0.169, 0.701, 0.3963]], "relaxed_in": "r²SCAN+rVV10", "starting_structure": "a calculated one from the Materials Project"}, "ground_state": {"method": "r²SCAN+rVV10", "program": "dft", "energy_above_hull_meV_per_atom": 6, "magnetic_order": "ferromagnetic"}, "notes_on_the_results": {"notes": ["Holes, whose edge lies at Γ: 100 mₑ along c, 140 along a and 210 along b, with a harmonic mean of 140. Their density-of-states mass, that of one band with both spins which would hold as many carriers as all their valleys do, is 28.8 mₑ. At the edge's own wavevector, the next band of its spin lies 0.02 eV lower. Among the states within 0.1 eV of the edge, that vertical distance falls to zero. The other spin's edge lies about 2.41 eV lower.", "The gap of these bands, 1.44 eV, is well under HSE06's, 3.51, so their edges may be other states than the real ones, or have other shapes.", "The remaining notes are on the crystal's structure and ground state.", "The crystal lies 6 meV per atom above another structure of this formula, a measured one (COD 2017368) in space group Pnma.", "The ground state's band edges weren't searched for again with spin–orbit coupling, so its gap with that may be too wide."]}, "run_times": {"this_property": ["r²SCAN+rVV10 single point with band energies, 11 runs (24 atoms, 48 k-points, spin-polarised): from 34 s (bands at 1 k-point) to 7.9 min (bands at 133 k-points) on 16 vCPUs, summing to 42 min.", "BoltzTraP2, band interpolation and Boltzmann transport (24 atoms, 62 bands, 611 irreducible k-points): 32 s on 4 vCPUs (AMD EPYC).", "Together these used 11 vCPU-hours."]}}